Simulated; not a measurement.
{"formula": "BaHf(PO4)2", "space_group": "C2/m", "property": "spin–orbit splittings at the band edges", "method": {"name": "r²SCAN with spin–orbit coupling", "program": "dft", "known_error": "In our tests on 11 semiconductors with no atom heavier than tellurium, r²SCAN's split-off energies were typically 5% under the measured ones (in Carrier and Wei, arXiv:cond-mat/0403409), while its gaps are usually too narrow, and its spin splittings have had only one test against measurement (Sakano et al., arXiv:1205.3005)."}, "notes": ["The bands, and so the gap, were made self-consistent with spin–orbit coupling, with no atom moved.", "The crystal has an inversion, which with time reversal keeps every level twofold, so no band's spins are split.", "Coordinates of k are in the reciprocal axes of the conventional cell.", "The remaining notes are on the crystal's structure and ground state.", "The gap in r²SCAN is typically 20 to 30% too narrow, by our tests."], "values": {"r²SCAN_gap_without_the_coupling_eV": 5.62, "r²SCAN_gap_with_the_coupling_eV": 5.6, "valence_top_at": "near k = (0.17, 0, −0.37)", "conduction_bottom_at": "Γ", "valence_spin_splitting_meV": 0, "valence_spin_splitting_coefficient_α_eV_Å": 0, "conduction_spin_splitting_meV": 0, "conduction_spin_splitting_coefficient_α_eV_Å": 0}, "structure": {"cell": {"a": 8.556, "b": 5.311, "c": 7.891, "beta": 93.41}, "sites": [["Ba", "2a", 0, 0, 0], ["Hf", "2c", 0, 0, 0.5], ["P", "4i", 0.3632, 0, 0.7193], ["O", "4i", 0.2277, 0, 0.5836], ["O", "4i", 0.3131, 0, 0.8996], ["O", "8j", 0.0356, 0.2636, 0.3112]], "relaxed_in": "r²SCAN", "starting_structure": "a calculated one from the Materials Project"}, "ground_state": {"method": "r²SCAN", "program": "dft", "energy_above_hull_meV_per_atom": 0, "magnetic_order": "none"}, "notes_on_the_results": {"notes": ["Without the coupling, neither edge is a threefold level that lies clear of the other bands, so no split-off energy is given."]}, "run_times": {"this_property": ["r²SCAN+SOC single point with band energies (12 atoms, 48 k-points, with a search for the band edges): 3.0 min on 16 vCPUs (Intel Xeon)."]}}